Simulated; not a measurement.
{"series": "Binding of L, with a charge of −4, to give Co(II) with 1 × L, at a net charge of −2", "what_changes": "the ligand L", "about": "These values are gathered from the members' own records, and the series may have further members that aren't given here. A pair of members is compared in the methods that have both. The methods disagree on it if two put it in opposite orders, each by more than any stated margin, and it's otherwise too close to tell if one is within that margin. Signs are counted likewise. A percentage is null where the mean size is within the margin. Agreement between methods doesn't show that they're right.", "quantities": [{"quantity": "log₁₀ K of binding, with 12 outer waters", "methods_and_checks": ["Single points in def2-TZVPD and SMD water, with any CCSD(T) in a local approximation (DLPNO) and near its basis limit, on B3LYP-D4's structures and vibrations of the lowest forms that a learned potential proposed, at 25 °C. Any CCSD(T) has ωB97M-V's outer waters. All methods share their arrangements, which scatter by about 6 kJ/mol a solute, so small differences between members may be chance. Against 553 binding constants that were measured, or follow from measured constants, ωB97M-V's values with 12 outer waters were 2.5 powers of ten off on average (50% of their mean size), with a mean error of +1.8. The other methods' average misses were: PBE0-D3(BJ) 3.3, r²SCAN-D4 2.9, CCSD(T) 2.5 (on 131). Between like-charged cases that differ only in the ion or the ligand, the 2741 changes were off by 67% of their measured mean size, and 92% of the 1754 of a power of ten or more had the right sign. Within one oxidation state, the 2708 changes were off by 67% of their measured mean size, and 92% of the 1736 of a power of ten or more had the right sign. The check of ωB97M-V, whose marks were 2 powers of ten, 50% and 85%, was missed."], "members": [{"member": "1-hydroxyethane-1,1-diphosphonate, as C₂H₄O₇P₂⁴⁻", "note": "[Co(H₂O)₆]²⁺ + C₂H₄O₇P₂⁴⁻ ⇌ [Co(C₂H₄O₇P₂)(H₂O)₄]²⁻ + 2 H₂O.", "ωB97M-V": 16.0, "PBE0-D3(BJ)": 17.2, "r²SCAN-D4": 16.7}, {"member": "ethylenediaminetetraacetate, as C₁₀H₁₂N₂O₈⁴⁻", "note": "[Co(H₂O)₆]²⁺ + C₁₀H₁₂N₂O₈⁴⁻ ⇌ [Co(C₁₀H₁₂N₂O₈)(H₂O)]²⁻ + 5 H₂O.", "ωB97M-V": 33.8, "PBE0-D3(BJ)": 35.2, "r²SCAN-D4": 36.9}, {"member": "pyrophosphate, as P₂O₇⁴⁻", "note": "[Co(H₂O)₆]²⁺ + P₂O₇⁴⁻ ⇌ [Co(P₂O₇)(H₂O)₄]²⁻ + 2 H₂O.", "ωB97M-V": 14.0, "PBE0-D3(BJ)": 14.9, "r²SCAN-D4": 13.9}], "agreement": {"margin": 0.5, "all methods": {"on_each_member's_sign": {"agree": 3, "disagree": 0}, "on_each_pair's_order": {"agree": 3, "disagree": 0}}, "PBE0-D3(BJ) against ωB97M-V": {"on_each_member's_sign": {"agree": 3, "disagree": 0}, "on_each_pair's_order": {"agree": 3, "disagree": 0}, "mean_difference": 1.17, "mean_absolute_difference_as_percent_of_the_mean_size": 5.5, "mean_absolute_difference_in_changes_between_members_as_percent_of_their_mean_size": 2.5}, "r²SCAN-D4 against ωB97M-V": {"on_each_member's_sign": {"agree": 3, "disagree": 0}, "on_each_pair's_order": {"agree": 3, "disagree": 0}, "mean_difference": 1.23, "mean_absolute_difference_as_percent_of_the_mean_size": 6.1, "mean_absolute_difference_in_changes_between_members_as_percent_of_their_mean_size": 16.2}}}, {"quantity": "log₁₀ K of binding, with no outer waters", "methods_and_checks": ["Single points in def2-TZVPD and SMD water, with any CCSD(T) in a local approximation (DLPNO) and near its basis limit, on B3LYP-D4's structures and vibrations of the lowest forms that a learned potential proposed, at 25 °C. Each species' form was chosen by ωB97M-V, allowing for outer waters, and so needn't be its lowest without them, or in another method. Against 553 binding constants that were measured, or follow from measured constants, ωB97M-V's values with no outer waters were 9.3 powers of ten off on average (185% of their mean size), with a mean error of +9.3. The other methods' average misses were: PBE0-D3(BJ) 10.0, r²SCAN-D4 10.1, LC-ωPBE-D3(BJ) 10.4, CCSD(T) 9.1 (on 188). Between like-charged cases that differ only in the ion or the ligand, the 2741 changes were off by 121% of their measured mean size, and 93% of the 1754 of a power of ten or more had the right sign. Within one oxidation state, the 2708 changes were off by 120% of their measured mean size, and 93% of the 1736 of a power of ten or more had the right sign. The check of ωB97M-V, whose marks were 2 powers of ten, 50% and 85%, was missed."], "members": [{"member": "1-hydroxyethane-1,1-diphosphonate, as C₂H₄O₇P₂⁴⁻", "note": "[Co(H₂O)₆]²⁺ + C₂H₄O₇P₂⁴⁻ ⇌ [Co(C₂H₄O₇P₂)(H₂O)₄]²⁻ + 2 H₂O.", "ωB97M-V": 28.4, "PBE0-D3(BJ)": 30.1, "r²SCAN-D4": 30.4, "LC-ωPBE-D3(BJ)": 29.7}, {"member": "ethylenediaminetetraacetate, as C₁₀H₁₂N₂O₈⁴⁻", "note": "[Co(H₂O)₆]²⁺ + C₁₀H₁₂N₂O₈⁴⁻ ⇌ [Co(C₁₀H₁₂N₂O₈)(H₂O)]²⁻ + 5 H₂O.", "ωB97M-V": 43.8, "PBE0-D3(BJ)": 43.4, "r²SCAN-D4": 44.3, "LC-ωPBE-D3(BJ)": 46.4}, {"member": "pyrophosphate, as P₂O₇⁴⁻", "note": "[Co(H₂O)₆]²⁺ + P₂O₇⁴⁻ ⇌ [Co(P₂O₇)(H₂O)₄]²⁻ + 2 H₂O.", "ωB97M-V": 27.2, "PBE0-D3(BJ)": 28.4, "r²SCAN-D4": 28.9, "LC-ωPBE-D3(BJ)": 28.1}], "agreement": {"margin": 0.5, "all methods": {"on_each_member's_sign": {"agree": 3, "disagree": 0}, "on_each_pair's_order": {"agree": 3, "disagree": 0}}, "PBE0-D3(BJ) against ωB97M-V": {"on_each_member's_sign": {"agree": 3, "disagree": 0}, "on_each_pair's_order": {"agree": 3, "disagree": 0}, "mean_difference": 0.833, "mean_absolute_difference_as_percent_of_the_mean_size": 3.3, "mean_absolute_difference_in_changes_between_members_as_percent_of_their_mean_size": 12.7}, "r²SCAN-D4 against ωB97M-V": {"on_each_member's_sign": {"agree": 3, "disagree": 0}, "on_each_pair's_order": {"agree": 3, "disagree": 0}, "mean_difference": 1.4, "mean_absolute_difference_as_percent_of_the_mean_size": 4.2, "mean_absolute_difference_in_changes_between_members_as_percent_of_their_mean_size": 9.0}, "LC-ωPBE-D3(BJ) against ωB97M-V": {"on_each_member's_sign": {"agree": 3, "disagree": 0}, "on_each_pair's_order": {"agree": 3, "disagree": 0}, "mean_difference": 1.6, "mean_absolute_difference_as_percent_of_the_mean_size": 4.8, "mean_absolute_difference_in_changes_between_members_as_percent_of_their_mean_size": 10.2}}}, {"quantity": "the product's shortest bond from the centre to that ligand, in Å", "methods_and_checks": ["B3LYP-D4 in C-PCM water, with no outer waters. Each species' form was chosen by ωB97M-V, allowing for outer waters, and so needn't be its lowest without them, or in another method."], "members": [{"member": "1-hydroxyethane-1,1-diphosphonate, as C₂H₄O₇P₂⁴⁻", "note": "In [Co(C₂H₄O₇P₂)(H₂O)₄]²⁻.", "B3LYP-D4": 2.049}, {"member": "ethylenediaminetetraacetate, as C₁₀H₁₂N₂O₈⁴⁻", "note": "In [Co(C₁₀H₁₂N₂O₈)(H₂O)]²⁻.", "B3LYP-D4": 2.129}, {"member": "pyrophosphate, as P₂O₇⁴⁻", "note": "In [Co(P₂O₇)(H₂O)₄]²⁻.", "B3LYP-D4": 2.076}]}]}